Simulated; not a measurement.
{"formula": "C15H13N3O4", "space_group": "P2_1", "property": "effective masses", "method": {"name": "r²SCAN+rVV10 without spin–orbit coupling or phonons, as the bare bands' conductivity masses, averaged over each edge's carriers at 300 K", "program": "The DFT code and BoltzTraP2 26.3.1"}, "notes": ["A carrier's mass is the harmonic mean over directions.", "The distance to the next band is the least at one k-point, among the states within 0.1 eV of the edge.", "A density-of-states mass gives the effective density of states at 300 K, and can lie under the conductivity mass where a band isn't parabolic.", "Values are capped at 50 mₑ. A heavier mass is only rough, and the interpolation's noise can make it far too light.", "Coordinates of k are in the reciprocal axes of the conventional cell."], "caution": "The crystal's structure or ground state is in some doubt; see the notes after the results.", "values": {"electron_mass_mₑ": 5.7, "electron_masses_by_direction_mₑ": {"along b": 2.2, "along a": 13, "normal to the ab plane": "over 50"}, "electron_density_of_states_mass_mₑ": 7.1, "effective_density_of_conduction_states_at_300_K_per_cm3": 4.8e+20, "conduction_bottom_at": "zone-boundary point k = (0, 0.5, 0.5)", "distance_to_the_next_conduction_band_eV": 0.0, "hole_mass_mₑ": 13, "hole_masses_by_direction_mₑ": {"along b": 4.9, "at 24° from [101]": 48, "at 30° from [10−1]": "over 50"}, "hole_density_of_states_mass_mₑ": 8.6, "effective_density_of_valence_states_at_300_K_per_cm3": 6.4e+20, "valence_top_at": "zone-boundary point k = (0.5, 0, 0)", "distance_to_the_next_valence_band_eV": 0.02}, "structure": {"cell": {"a": 6.694, "b": 4.797, "c": 20.485, "beta": 93.93}, "sites": [["C", "2a", 0.0301, -0.0168, 0.0711], ["C", "2a", 0.015, 0.971, 0.5853], ["C", "2a", 0.0524, 0.8431, 0.8521], ["C", "2a", 0.054, 0.8019, 0.6406], ["C", "2a", 0.0805, 0.0899, 0.3466], ["C", "2a", 0.1003, 0.6898, 0.909], ["C", "2a", 0.1262, 0.2876, 0.1842], ["C", "2a", 0.1533, 0.4268, 0.457], ["C", "2a", 0.2045, 0.9268, 0.1082], ["C", "2a", 0.2318, 0.8511, 0.6841], ["C", "2a", 0.2496, 0.0559, 0.3886], ["C", "2a", 0.256, 0.0783, 0.1654], ["C", "2a", 0.2894, 0.2193, 0.444], ["C", "2a", 0.3987, 0.9487, 0.9343], ["C", "2a", 0.4432, 1, 0.2034], ["H", "2a", 0.0099, 0.3687, 0.9735], ["H", "2a", 0.0546, 0.9587, 0.3039], ["H", "2a", 0.1201, 0.1353, 0.5758], ["H", "2a", 0.1516, 1.0038, 0.8359], ["H", "2a", 0.1618, 0.4075, 0.2284], ["H", "2a", 0.1798, 0.5561, 0.5002], ["H", "2a", 0.3036, 0.7638, 0.0935], ["H", "2a", 0.296, 1.0603, 0.6863], ["H", "2a", 0.3199, 0.1484, 0.9348], ["H", "2a", 0.4226, 0.1842, 0.4758], ["H", "2a", 0.459, 0.9207, 0.8867], ["H", "2a", 0.4857, 0.4089, 0.2359], ["H", "2a", 0.4809, 0.445, 0.0272], ["O", "2a", 0.2681, 0.7248, 0.9487], ["O", "2a", 0.3491, 0.6833, 0.3276], ["O", "2a", 0.456, 0.313, 0.5893], ["O", "2a", 0.4817, 0.2664, 0.8001], ["N", "2a", 0.3079, 0.6463, 0.7177], ["N", "2a", 0.391, 0.8364, 0.3743], ["N", "2a", 0.4723, 0.7049, 0.7573]], "relaxed_in": "r²SCAN+rVV10", "starting_structure": "a measured one from the Crystallography Open Database"}, "ground_state": {"method": "r²SCAN+rVV10", "program": "dft", "energy_above_hull_meV_per_atom": 341, "magnetic_order": "none"}, "notes_on_the_results": {"notes": ["Electrons, whose edge lies at the zone-boundary point k = (0, 0.5, 0.5): 2.24 mₑ along b, 12.6 along a and over 3100 normal to the ab plane, with a harmonic mean of 5.70. Their density-of-states mass, with all bands and valleys, is 7.12 mₑ. Two bands meet at the edge, to within 5 meV.", "Holes, whose edge lies at the zone-boundary point k = (0.5, 0, 0): 4.92 mₑ along b, 48.3 at 24° from [101] and 340 at 30° from [10−1], with a harmonic mean of 13.2. Their density-of-states mass, with all bands and valleys, is 8.63 mₑ. At the edge's own wavevector, the next band lies 0.06 eV lower. Among the states within 0.1 eV of the edge, that vertical distance falls to about 0.02 eV.", "The remaining notes are on the crystal's structure and ground state.", "Its volume ends 7% smaller than in the measured structure from which it began. The calculation leaves out thermal and zero-point expansion.", "In our tests on crystals of molecules, so narrow a gap in r²SCAN+rVV10 was typically 25 to 40% narrower than HSE06's, which may itself be too narrow."], "on_the_method": {"known_error": "We have no test on crystals of molecules or on bands as narrow as its electrons' and holes', whose masses depend strongly on the functional, and whose real carriers often hop as small polarons."}}, "run_times": {"this_property": ["r²SCAN+rVV10 single point with band energies, 6 runs (70 atoms, 16 k-points): from 7 s (bands at 1 k-point) to 3.4 min (bands at 320 k-points) on 16 vCPUs, summing to 11 min.", "BoltzTraP2, band interpolation and Boltzmann transport (70 atoms, 6 bands, 239 irreducible k-points): 2 s on 4 vCPUs (AMD EPYC).", "Together these used 2.9 vCPU-hours."]}}